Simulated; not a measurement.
{"formula": "LiBH4", "space_group": "Pnma", "property": "relaxed structure and ground state", "method": {"name": "vdW-DF2", "program": "VASP 6.6.1", "in_general": "The crystal is relaxed with density functional theory in VASP, a plane-wave PAW code, using vdW-DF2, a nonlocal van der Waals functional, with spin. DFT starts from a learned potential's guess (PET-MAD or PET-OMat) where that lies near the starting structure, and from the starting structure too where the guess goes far. A few collinear magnetic orders are tried wherever a moment survives, and the relaxation keeps the starting symmetry unless such an order lowers it. All this is at 0 K, for perfectly ordered crystals, without zero-point energy, spin–orbit coupling or a Hubbard U. VASP gives the energies, forces and stresses, and our own optimiser moves the atoms and the cell, with the stress corrected for the finite cutoff."}, "structure": {"cell": {"a": 6.864, "b": 4.505, "c": 6.782}, "sites": [["Li", "4c", 0.1674, 0.25, 0.1109], ["B", "4c", 0.3, 0.25, 0.4423], ["H", "4c", 0.3936, 0.25, 0.2885], ["H", "4c", 0.412, 0.25, 0.5811], ["H", "8d", 0.196, 0.0317, 0.4457]], "relaxed_in": "vdW-DF2", "starting_structure": "a calculated one from the Materials Project", "before_relaxation": {"space_group": "Pnma", "cell": {"a": 6.951, "b": 4.338, "c": 6.62}, "sites": [["Li", "4c", 0.1598, 0.25, 0.1091], ["B", "4c", 0.3035, 0.25, 0.4283], ["H", "4c", 0.3998, 0.25, 0.2741], ["H", "4c", 0.4082, 0.25, 0.5756], ["H", "8d", 0.199, 0.0253, 0.4274]]}}, "values": {"volume_Å3_per_atom": 8.74, "density_g_per_cm3": 0.69, "formation_energy_eV_per_atom": -0.436, "band_gap_eV": 7.08, "least_direct_gap_eV": 7.09, "magnetic_order": "none"}, "notes_on_the_results": {"notes": ["Relaxed LiBH₄: space group Pnma, 24 atoms in the primitive cell, 8.74 Å³ per atom, 0.69 g/cm³", "Neighbours: Li has 9 H at 1.94 to 2.48 Å. B has 4 H (3 at 1.22 and 1 at 1.23 Å). H1 has 1 B at 1.23 Å and 2 Li at 1.97 and 2.00 Å. H2 has 1 B at 1.22 Å and 3 Li (1 at 2.18 and 2 at 2.33 Å). H3 has 1 B at 1.22 Å and 2 Li at 1.94 and 2.48 Å. The shortest Li–B distance is 2.43 Å and Li–Li 3.55 Å.", "Formation energy: −0.436 eV per atom, from bcc Li (space group Im-3m), α-rhombohedral B (space group R-3m) and H₂ molecules.", "Magnetism: no moments survive from a start with parallel spins.", "Band gap (vdW-DF2): 7.08 eV, indirect, from Γ to a point near k = (0, 0, 0.13). At their nearest, the two edges' k-points lie 0.12 Å⁻¹ apart. The least direct gap is 7.09 eV, at a point near k = (0, 0, 0.09). Here k is in the reciprocal axes of the conventional cell."]}, "run_times": {"this_calculation": ["VASP, vdW-DF2 single point, 2 runs (24 atoms): 39 s (90 k-points) and 45 s (24 k-points, spin-polarised, light settings) on 32 vCPUs (AMD EPYC).", "The learned potential PET-OMat, finite-difference Hessian to precondition DFT's relaxation, 2 runs (24 atoms): 10 to 12 s each on 4 vCPUs (Intel Xeon).", "VASP, vdW-DF2 relaxation, 2 runs (24 atoms, 24 k-points): 45 s (3 steps) and 2.1 min (8 steps) on 32 vCPUs (AMD EPYC).", "VASP, vdW-DF2 single point with band energies (24 atoms, 48 k-points, bands at 104 k-points): 83 s on 32 vCPUs (AMD EPYC).", "Together these used 3.0 vCPU-hours."]}}